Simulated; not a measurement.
{"formula": "Rh5SnGe", "space_group": "P4/mmm", "property": "plasma frequency and Fermi velocity", "method": {"name": "r²SCAN", "program": "The DFT code and BoltzTraP2 26.3.1", "known_error": "In our tests on 28 metals, its plasma frequencies missed the measured ones by 13% in the median and were mostly too high, most of all in the magnets Fe and FeSn, at 1.7 and 2.6 times the measured."}, "notes": ["BoltzTraP2 interpolated the bands from 450 irreducible k-points. The sums over the Fermi surface are at 300 K, without spin–orbit coupling. The plasma frequency is Drude's, unscreened. All electrons are taken to have one mean free path λ, which isn't calculated. Correlations that make electrons heavier are left out."], "structure": {"cell": {"a": 4.083, "c": 6.428}, "sites": [["Rh", "1a", 0, 0, 0], ["Rh", "4i", 0, 0.5, 0.2816], ["Sn", "1c", 0.5, 0.5, 0], ["Ge", "1b", 0, 0, 0.5]], "relaxed_in": "r²SCAN", "starting_structure": "a calculated one from the Open Quantum Materials Database"}, "values": {"plasma_frequency_eV": 4.44, "rms_fermi_velocity_1e5_m_per_s": 3.85, "resistivity_times_mean_free_path_1e-16_ohm_m2": 10.4, "lowest_plasma_frequency_eV": 4.42, "highest_plasma_frequency_eV": 4.45, "resistivity_times_mean_free_path_along_best_axis_1e-16_ohm_m2": 9.77, "resistivity_times_mean_free_path_along_worst_axis_1e-16_ohm_m2": 10.8}, "ground_state": {"method": "r²SCAN", "program": "dft", "energy_above_hull_meV_per_atom": 94, "magnetic_order": "none"}, "notes_on_the_results": {"notes": ["The plasma frequency is 4.45 eV in the ab plane and 4.42 along c, with a root mean square of 4.44. On their own k-mesh, these sums have 0.78 states per eV and atom at the Fermi level.", "The resistivity times λ is 10.8 × 10⁻¹⁶ Ω m² in the ab plane and 9.77 along c, with a harmonic mean of 10.4."]}, "run_times": {"this_property": ["r²SCAN single point with band energies, 2 runs (7 atoms, 392 k-points): 12 s (bands at 75 k-points) and 22 s (bands at 180 k-points) on 4 vCPUs (Intel Xeon).", "r²SCAN single point with band energies, 3 runs (7 atoms, 392 k-points): from 5 s (bands at 320 k-points) to 6 s (bands at 450 k-points) on 16 vCPUs (AMD EPYC), summing to 17 s.", "BoltzTraP2, band interpolation and Boltzmann transport, 3 runs (7 atoms, 9 bands): from 5 s (180 irreducible k-points) to 7 s (450 irreducible k-points) on 4 vCPUs (AMD EPYC), summing to 18 s.", "Together these used 8.0 vCPU-minutes."]}}